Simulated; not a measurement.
{"formula": "Zn2Sn2AsP3", "space_group": "C2", "property": "elastic stiffness", "method": {"name": "r²SCAN, from the stresses under strains of about 1% with the atoms relaxed, at 0 K", "program": "dft", "known_error": "In our tests of r²SCAN on semiconductors and insulators without moments, the bulk modulus was typically 6% from the measured one (167 crystals), and the shear modulus 4%, mostly too high (57)."}, "notes": ["The constants are the independent ones, in Voigt's notation, with x along a and y in the plane of a and b.", "The first three moduli are a polycrystal's, as Hill's means of Reuss's and Voigt's bounds, and they give the sound speeds and the Debye temperature. The hydrostatic bulk modulus is a single crystal's, in the limit of zero pressure. The minimum conductivity is Cahill's estimate of what vibrations alone would carry in the same solid fully disordered, at high temperature, and isn't the crystal's.", "An elastically stable crystal can still have unstable vibrations.", "The values leave out spin–orbit coupling."], "structure": {"cell": {"a": 12.779, "b": 5.695, "c": 5.709, "beta": 116.54}, "sites": [["Zn", "4c", 0.1292, 0, 0.8696], ["Sn", "4c", 0.1258, 0.5119, 0.3793], ["As", "2a", 0, 0.2292, 0], ["P", "2b", 0, 0.7795, 0.5], ["P", "4c", 0.2501, 0.258, 0.7694]], "relaxed_in": "r²SCAN", "starting_structure": "a calculated one from the Open Quantum Materials Database"}, "values": {"bulk_modulus_GPa": 70.6, "shear_modulus_GPa": 41.5, "young_modulus_GPa": 104, "poisson_ratio": 0.25, "elastically_stable": true, "elastic_constants_GPa": {"C11": 126, "C12": 52.2, "C13": 35.1, "C22": 107, "C23": 52.0, "C33": 125, "C44": 54.1, "C55": 37.7, "C66": 54.2, "C15": -12.1, "C25": 0.0, "C35": 13.1, "C46": 0.0}, "density_g_per_cm3": 4.79, "hydrostatic_bulk_modulus_GPa": 70.6, "bulk_modulus_bounds_GPa": [70.6, 70.6], "shear_modulus_bounds_GPa": [39.3, 43.7], "universal_anisotropy_index": 0.56, "bulk_over_shear_modulus": 1.7, "young_moduli_along_x_y_z_GPa": [94.3, 72.6, 92.8], "linear_compressibilities_along_x_y_z_per_TPa": [4.61, 4.82, 4.73], "longitudinal_sound_speed_km_per_s": 5.13, "transverse_sound_speed_km_per_s": 2.94, "mean_sound_speed_km_per_s": 3.27, "debye_temperature_K": 341, "minimum_lattice_thermal_conductivity_W_per_m_K": 0.75}, "ground_state": {"method": "r²SCAN", "program": "dft", "energy_above_hull_meV_per_atom": 3, "magnetic_order": "none"}, "notes_on_the_results": {"notes": ["The remaining notes are on the crystal's structure and ground state.", "At its size, the gap in r²SCAN is typically 20 to 40% too narrow, by our tests, and can be under half the real one."]}, "run_times": {"this_property": ["r²SCAN relaxation in a fixed cell for the elastic constants, 8 runs (8 atoms, 288 k-points): from 21 s (4 steps) to 2.2 min (5 steps) on 16 vCPUs, summing to 8.8 min."]}}